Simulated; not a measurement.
{"material": "Fm-3m LaS(100) on Fm-3m Co(111)", "family": "joints between two conductors", "design": {"substrate": "Co Fm-3m", "film": "LaS", "fit": 1}, "method": "One abrupt interface between two stoichiometric slabs in vacuum, at 0 K, with the film strained to the substrate. Indices are on the axes of each space group's standard setting. Each crystal was relaxed beforehand in r²SCAN+rVV10 in VASP. The learned potential PET-MAD ranked its faces and endings, and with D3 chose the arrangement, and but for magnetic metals and some other magnets set the film's thinning and inner displacements and each slab's far face, which DFT holds as they are. r²SCAN+rVV10 in our DFT code (PAW, 480 eV, dipole correction) relaxed up to 6 Å on each side of the interface, and the same atoms of each slab alone, for up to three pairs of endings. The values are those of the pair with the highest work of separation less the cost of its two cuts, which is the potential's less what the bare slabs gain in DFT.", "check_against_measurements": {"summary": "The works were compared with published values for 30 pairs. The 6 pairs of solid elements, whose values rest on estimated surface energies, were 0.27 J/m² off (root mean square), but the 24 of a metal on a carbide, nitride or boride, mostly measured as liquid drops and then raised by 28% (the median by which the solid metals' calculated surface energies exceed their liquids' measured surface tensions), were 1.3 J/m² too high on average, and their differences hardly beat predicting none (1.15 against 1.26 J/m²). The work functions of 41 faces, nearly all of elements, were 0.31 eV off, and 0.11 eV too low on average. Works between other compounds, and the distance, are unchecked. About a fifth of the library was added after this comparison: most of its magnets, ordered alloys and semimetals, every crystal of over 24 atoms, and those with Pr, Nd or a noble gas.", "properties": {"work of separation": {"bar": "missed, with an error in a change of 1.18 J/m², against a bar of 0.45 and 1.44 for predicting no change", "least_change_taken_as_resolved": "1.45 J/m²"}, "contact potential": {"bar": "missed, with an error in a change of 0.41 eV, against a bar of 0.30 and 0.82 for predicting no change", "least_change_taken_as_resolved": "0.45 eV"}}}, "warnings": ["Nothing tests how far the two crystals would react in time, or whether this interface could be grown. Other faces, endings or oxygen contents can give very different values."], "substrate": {"formula": "Co", "space_group": "Fm-3m", "lattice_lengths_A": [3.502, 3.502, 3.502], "face": "(111)", "cells_in_the_ending": 1, "outer_planes_before_relaxing": "Co, Co at 2.0 Å", "bare_work_function_eV": 5.18}, "film": {"formula": "LaS", "space_group": "Fm-3m", "lattice_lengths_A": [5.866, 5.866, 5.866], "face": "(100)", "cells_in_the_ending": 1, "outer_planes_before_relaxing": "LaS, LaS at 2.9 Å", "on_the_relaxed_bare_face": "each element's outermost atom lies at a depth of 0.0 Å for S and 0.2 Å for La", "note": "The lattice lengths are the unstrained crystal's, and the bare levels the strained film's.", "bare_work_function_eV": 2.02}, "fit": "3 cells of LaS(100) on 10 of Co(111), with [011] along [1-21], in 53.1 Å² and 84 atoms; the film is strained by +3.4% and −0.5% in the plane and −0.4% along its normal", "values": {"work_of_separation_J_per_m2": 2.06, "shortest_distance_across_A": 2.59, "contact_potential_eV": -3.16}, "standard_errors": {}, "definitions": {"work_of_separation_J_per_m2": "The energy to part the interface into two relaxed slabs, with the film still strained.", "shortest_distance_across_A": "The shortest distance between an atom of the substrate and one of the film.", "contact_potential_eV": "The film's work function less the substrate's, on the bare faces that join."}, "search": ["the learned potential PET-MAD, with D3's dispersion, relaxed 32 placings, and has a work of separation of 2.68 J/m² for this one", "LaS ends, before relaxing and in one cell of its face, in LaS, LaS at 2.9 Å", "the potential has no spin, and was given Ni in place of Co", "in the search, ferromagnetic Co kept its bulk's structure throughout"], "other_endings": [], "bonding": "shortest distance across 2.59 Å (S–Co, the film's atom first); contacts within 1.17 times their covalent radii and 0.7 Å of both atoms' shortest: S–Co 1.9 per nm² at 2.59 Å, La–Co 16.9 per nm² at 2.61–3.36 Å", "structure": {"cell_A": [[0.0, 4.289, 0.0], [-12.382, 0.0, 0.0], [0.0, 0.0, 35.84]], "symbols": "Co Co Co Co Co Co Co Co Co Co Co Co Co Co Co Co Co Co Co Co Co Co Co Co Co Co Co Co Co Co Co Co Co Co Co Co Co Co Co Co Co Co Co Co Co Co Co Co Co Co Co Co Co Co Co Co Co Co Co Co La S La S La S La S La S La S La S La S La S La S La S La S", "substrate_atoms": 60, "positions_from_the_learned_potential_A": [[-8.67, 0.71, 7.12], [-9.91, 1.43, 9.14], [-9.91, 0.0, 11.16], [-8.67, 0.71, 13.19], [-9.91, 1.43, 15.21], [-9.91, 0.0, 17.23], [-9.91, 2.86, 7.12], [-11.14, 3.57, 9.14], [-11.14, 2.14, 11.16], [-9.91, 2.86, 13.19], [-11.14, 3.57, 15.21], [-11.14, 2.14, 17.23], [-6.19, 0.71, 7.12], [-7.43, 1.43, 9.14], [-7.43, 0.0, 11.16], [-6.19, 0.71, 13.19], [-7.43, 1.43, 15.21], [-7.43, 0.0, 17.23], [-7.43, 2.86, 7.12], [-8.67, 3.57, 9.14], [-8.67, 2.14, 11.16], [-7.43, 2.86, 13.19], [-8.67, 3.57, 15.21], [-8.67, 2.14, 17.23], [-3.71, 0.71, 7.12], [-4.95, 1.43, 9.14], [-4.95, 0.0, 11.16], [-3.71, 0.71, 13.19], [-4.95, 1.43, 15.21], [-4.95, 0.0, 17.23], [-4.95, 2.86, 7.12], [-6.19, 3.57, 9.14], [-6.19, 2.14, 11.16], [-4.95, 2.86, 13.19], [-6.19, 3.57, 15.21], [-6.19, 2.14, 17.23], [-1.24, 0.71, 7.12], [-2.48, 1.43, 9.14], [-2.48, 0.0, 11.16], [-1.24, 0.71, 13.19], [-2.48, 1.43, 15.21], [-2.48, 0.0, 17.23], [-2.48, 2.86, 7.12], [-3.71, 3.57, 9.14], [-3.71, 2.14, 11.16], [-2.48, 2.86, 13.19], [-3.71, 3.57, 15.21], [-3.71, 2.14, 17.23], [-11.14, 0.71, 7.12], [0.0, 1.43, 9.14], [0.0, 0.0, 11.16], [-11.14, 0.71, 13.19], [-0.0, 1.43, 15.21], [0.0, 0.0, 17.23], [-0.0, 2.86, 7.12], [-1.24, 3.57, 9.14], [-1.24, 2.14, 11.16], [0.0, 2.86, 13.19], [-1.24, 3.57, 15.21], [-1.24, 2.14, 17.23], [-4.84, 4.27, 28.48], [-6.9, 2.13, 28.72], [-6.9, 2.13, 25.69], [-4.84, 4.27, 25.69], [-4.84, 4.28, 22.79], [-6.91, 2.13, 22.71], [-6.92, 2.12, 19.56], [-4.85, 4.27, 19.96], [-0.71, 4.27, 28.48], [-2.78, 2.13, 28.72], [-2.78, 2.13, 25.69], [-0.72, 4.27, 25.69], [-0.71, 4.28, 22.78], [-2.77, 2.13, 22.71], [-2.78, 2.13, 19.55], [-0.7, 4.27, 19.92], [-8.97, 4.27, 28.48], [-11.03, 2.13, 28.72], [-11.03, 2.13, 25.69], [-8.97, 4.27, 25.69], [-8.97, 4.28, 22.78], [-11.03, 2.13, 22.72], [-11.04, 2.13, 19.58], [-8.99, 4.27, 19.91]], "relaxed_positions_A": [[-8.67, 0.71, 7.12], [-9.91, 1.43, 9.14], [-9.91, 0.0, 11.16], [-8.67, 0.71, 13.17], [-9.9, 1.41, 15.19], [-9.88, 0.0, 17.3], [-9.91, 2.86, 7.12], [-11.14, 3.57, 9.14], [-11.14, 2.14, 11.16], [-9.91, 2.86, 13.19], [-11.15, 3.59, 15.23], [-11.14, 2.15, 17.08], [-6.19, 0.71, 7.12], [-7.43, 1.43, 9.14], [-7.43, 0.0, 11.16], [-6.19, 0.71, 13.17], [-7.44, 1.42, 15.17], [-7.42, 0.0, 17.17], [-7.43, 2.86, 7.12], [-8.67, 3.57, 9.14], [-8.67, 2.14, 11.16], [-7.43, 2.86, 13.18], [-8.68, 3.57, 15.22], [-8.67, 2.13, 17.13], [-3.71, 0.71, 7.12], [-4.95, 1.43, 9.14], [-4.95, 0.0, 11.16], [-3.71, 0.71, 13.17], [-4.95, 1.39, 15.19], [-4.95, 0.01, 17.42], [-4.95, 2.86, 7.12], [-6.19, 3.57, 9.14], [-6.19, 2.14, 11.16], [-4.95, 2.85, 13.19], [-6.18, 3.59, 15.21], [-6.19, 2.15, 17.09], [-1.24, 0.71, 7.12], [-2.48, 1.43, 9.14], [-2.48, 0.0, 11.16], [-1.24, 0.71, 13.17], [-2.47, 1.43, 15.16], [-2.49, -0.0, 17.15], [-2.48, 2.86, 7.12], [-3.71, 3.57, 9.14], [-3.71, 2.14, 11.16], [-2.48, 2.86, 13.18], [-3.73, 3.59, 15.21], [-3.72, 2.14, 17.1], [-11.14, 0.71, 7.12], [0.0, 1.43, 9.14], [0.0, 0.0, 11.16], [-11.14, 0.71, 13.18], [-0.01, 1.4, 15.19], [-0.04, -0.0, 17.32], [0.0, 2.86, 7.12], [-1.24, 3.57, 9.14], [-1.24, 2.14, 11.16], [0.0, 2.85, 13.19], [-1.23, 3.58, 15.21], [-1.24, 2.13, 17.13], [-4.84, 4.27, 28.52], [-6.91, 2.12, 28.76], [-6.91, 2.13, 25.73], [-4.85, 4.27, 25.73], [-4.84, 4.27, 22.86], [-6.91, 2.13, 22.74], [-6.88, 2.13, 19.68], [-4.84, 4.28, 20.01], [-0.72, 4.27, 28.52], [-2.78, 2.12, 28.76], [-2.78, 2.13, 25.73], [-0.72, 4.27, 25.73], [-0.71, 4.27, 22.85], [-2.78, 2.13, 22.74], [-2.79, 2.14, 19.67], [-0.69, 4.27, 19.98], [-8.97, 4.27, 28.52], [-11.03, 2.12, 28.76], [-11.03, 2.13, 25.73], [-8.97, 4.27, 25.73], [-8.97, 4.27, 22.84], [-11.03, 2.13, 22.75], [-11.05, 2.11, 19.69], [-8.99, 4.26, 19.94]], "largest_force_eV_per_A": 0.041}, "run_times": ["structure search with the learned potential PET-MAD and D3 (84 atoms): 100 s on 16 vCPUs (AMD EPYC).", "r²SCAN+rVV10 relaxation of a slab in our DFT code, 3 runs (24 to 84 atoms): 29 to 1,134 s each on 16 vCPUs (AMD EPYC).", "r²SCAN+rVV10 single point of a slab in our DFT code (84 atoms): 360 s on 60 vCPUs (Intel Xeon).", "r²SCAN+rVV10 single point of a slab in our DFT code, 2 runs (24 to 60 atoms): 36 to 298 s each on 16 vCPUs (AMD EPYC)."]}